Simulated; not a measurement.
{"formula": "Be2Am2GeO7", "space_group": "P-42_1m", "property": "refractive index and optical absorption", "method": {"name": "r²SCAN by independent particles, moved to HSE06's gap, without excitons, local fields, phonons or spin–orbit coupling", "program": "dft", "known_error": "In our test on PbTe, whose gap spin–orbit coupling nearly closes, this method falsely made it a solar cell of 28% efficiency."}, "notes": ["Spin–orbit coupling, which is left out, splits a partly filled f shell, and may change the gap and this spectrum markedly.", "The onsets share the error of HSE06's gap. We have no test on such magnets, and in our tests on four magnetic dioxides of actinides HSE06 missed the measured gap by 0.3 eV on average.", "The remaining notes are on the crystal's structure and ground state.", "Nearly all the compounds of Am from which the hull is built are copies of like elements' compounds, so a missing competing phase is likelier than usual.", "A partly filled 5f shell has several states in r²SCAN, and a calculation can end in one that is up to 0.1 eV per atom above the lowest, with another gap and another ranking of the magnetic orders. In our tests against measurement, r²SCAN bound trivalent americium too weakly, by about 0.8 eV for each Am atom, and tetravalent by 0.4. So it can make americium divalent where it really isn't.", "The ground state's moments on americium are the spins alone, without the orbital moments that spin–orbit coupling brings. In trivalent americium, the usual kind, the orbital moment cancels the spin, so americium may really have no moment.", "r²SCAN puts the filled 5f levels of americium too high and the empty ones too low, so the real gap may be much wider than r²SCAN's, as it was by 1.5 to 2 eV in our tests of three dioxides.", "The ground state's two gaps alone don't show whether spin–orbit coupling has inverted the bands.", "With spin–orbit coupling a gap in r²SCAN is usually too narrow, unless the bands are inverted, so it needn't be nearer the real one than the gap without.", "r²SCAN can choose the wrong magnetic order, or give one to a crystal that really has none."], "caution": "Some of these results are doubtful; see the notes after them.", "structure": {"cell": {"a": 7.563, "c": 4.895}, "sites": [["Be", "4e", 0.1341, 0.6341, 0.0408], ["Am", "4e", 0.3405, 0.8405, 0.4999], ["Ge", "2a", 0, 0, 0], ["O", "2c", 0, 0.5, 0.1731], ["O", "4e", 0.142, 0.642, 0.7181], ["O", "8f", 0.077, 0.826, 0.2032]], "relaxed_in": "r²SCAN", "starting_structure": "a guess, made by putting other elements into another crystal's structure, with its cell estimated from like compounds, by learned potentials and a fit to DFT's volumes"}, "values": {"refractive_index_at_long_wavelengths": 1.93, "electronic_permittivity": 3.72, "refractive_index_at_589_nm": 1.99, "refractive_index_at_589_nm_by_polarisation": {"across c": 2.03, "along c": 1.9}, "birefringence_at_long_wavelengths": 0.094, "birefringence_at_589_nm": 0.127, "abbe_number": 16, "onset_of_direct_absorption_at_1_per_μm_eV": 3.18, "onset_above_band_gap_eV": 0.02, "onset_of_direct_absorption_at_10_per_μm_eV": 3.24, "direct_absorption_at_589_nm_per_μm": 0, "efficiency_of_an_ideal_solar_cell_0.5_μm_thick_by_direct_absorption_percent": 3.0}, "ground_state": {"method": "r²SCAN", "program": "dft", "energy_above_hull_meV_per_atom": 0, "magnetic_order": "ferromagnetic", "kind_of_order_is_decided_in_this_method": false}, "notes_on_the_results": {"notes": ["Spin–orbit coupling takes much of r²SCAN's gap, so this spectrum, which lacks it, may be far from the real one.", "Every transition is moved up by 2.59 eV, which makes the least direct gap 3.15 eV, as in HSE06. That is also its band gap.", "The transition across r²SCAN's least direct gap, at Γ, is forbidden or nearly so: its Kane energy 2|p|²/m is under 0.01 eV. No transition at that point up to 3.0 eV higher has a mean Kane energy of 1 eV. But absorption is strong just above that gap, so the transition across the least direct gap doesn't describe the edge.", "Up to 10 eV, the mean ε₂, smoothed by 0.1 eV, has peaks of 2.7 at 3.4 eV, 0.72 at 4.1 eV, 0.43 at 4.5 eV and 1.6 at 7.1 eV.", "Sunlight (AM1.5G) offers 1.2 mA/cm² above the band gap of 3.15 eV, of which a film 500 nm thick on a mirror, with no reflection at its front, absorbs 1.1. With only the radiative loss of a perfect absorber with that gap, a film's efficiency would be 3.0%. That is as uncertain as the absorption near the edge.", "The shift exceeds the gap that it corrects, so the strength of the absorption near the edge is uncertain. Where that absorption is strong, the index is uncertain too, even at long wavelengths. In a magnet one shift for all transitions is crude, and those within an ion's own shell, which colour many such crystals, are missing. With Am, spin–orbit coupling could lower the edge by anything from almost nothing to about 1.2 eV, and no value from this spectrum is corrected for that. If p, d or f levels of Am form a band edge, spin–orbit coupling mixes them, which can brighten a weak or forbidden transition, though not one that parity forbids. r²SCAN misplaces the f levels of Am, so the transitions from or to them are unreliable.", "The remaining notes are on the crystal's structure and ground state.", "The magnetic order is undecided, since the lowest states are too close to rank with confidence.", "The gap depends on the order: in r²SCAN and on the same k-points, another state, with a net moment of 6.0 μB per formula unit, has a gap that is 0.09 eV wider."]}, "run_times": {"this_property": ["HSE06 single point with band energies, 2 runs (24 atoms, 45 k-points, bands at 5 k-points, spin-polarised): 5.5 to 10 min each on 16 vCPUs.", "PBEsol+U single point, 2 runs (24 atoms, 8 k-points, spin-polarised): 24 to 48 s each on 4 vCPUs (Intel Xeon).", "PBEsol+U search for the lowest filling of the orbitals (24 atoms, 8 k-points, spin-polarised, light settings): 8.2 min on 4 vCPUs (Intel Xeon).", "r²SCAN single point with independent-particle optics, 2 runs (24 atoms, 128 k-points, spin-polarised): 71 s (1 k-point for the optics, 78 empty bands) and 9.9 min (113 empty bands, k·p interpolation between the k-points) on 16 vCPUs.", "Together these used 7.8 vCPU-hours."]}}